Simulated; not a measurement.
{"formula": "SrNi2P2", "space_group": "P4/nmm", "property": "electric field gradients and quadrupole couplings", "method": {"name": "r²SCAN", "program": "our DFT code", "known_error": "In our tests on 74 crystals, 83 quadrupole couplings of various elements lay typically 10% from the measured ones, and within 25% four times in five, though small ones can be far off."}, "notes": ["The gradients are for atoms at rest. Vzz is the tensor's principal value of largest size. A coupling is the size of eQVzz/h, for the isotope's tabulated quadrupole moment Q (Stone, IAEA, INDC(NDS)-0833, 2021). A site's number counts its element's sites in the structure's order."], "caution": "Some of these results are doubtful; see the notes after them.", "structure": {"origin_choice": 2, "cell": {"a": 4.053, "c": 9.412}, "sites": [["Sr", "2c", 0.25, 0.25, 0.2521], ["Ni", "2a", 0.75, 0.25, 0], ["Ni", "2c", 0.25, 0.25, 0.6098], ["P", "2b", 0.75, 0.25, 0.5], ["P", "2c", 0.25, 0.25, 0.8754]], "relaxed_in": "r²SCAN", "starting_structure": "a calculated one from the Alexandria database"}, "values": {"sites": {"Sr": {"Vzz_1e21_V_per_m2": 0.56, "asymmetry": 0.0, "isotope": "87Sr", "quadrupole_coupling_size_MHz": 4.13, "highest_NQR_line_MHz": 0.688}, "Ni1": {"Vzz_1e21_V_per_m2": 0.35, "asymmetry": 0.0, "Vzz_axis": "along c", "isotope": "61Ni", "quadrupole_coupling_size_MHz": 1.35, "highest_NQR_line_MHz": 0.677}, "Ni2": {"Vzz_1e21_V_per_m2": -2.25, "asymmetry": 0.0, "Vzz_axis": "along c (towards a neighbouring P)", "isotope": "61Ni", "quadrupole_coupling_size_MHz": 8.8, "highest_NQR_line_MHz": 4.4}, "P1": {"Vzz_1e21_V_per_m2": -6.66, "asymmetry": 0.0}, "P2": {"Vzz_1e21_V_per_m2": 1.57, "asymmetry": 0.0}}}, "ground_state": {"method": "r²SCAN", "program": "our DFT code", "energy_above_hull_meV_per_atom": 63, "magnetic_order": "none"}, "notes_on_the_results": {"notes": ["By Löwdin's projections, Ni1's d orbitals hold 8.87 electrons, and dxy + dx²−y² − (dxz + dyz)/2 − dz² is −0.03, with z along the axis of Vzz; Ni2's d orbitals hold 8.84 electrons, and dxy + dx²−y² − (dxz + dyz)/2 − dz² is −0.13, with z along the axis of Vzz. These counts move charge from anions to cations, so they compare only between sites with like neighbours, and to about 0.03 electron. A positive imbalance makes Vzz more positive, but uneven p orbitals, which aren't counted, often outweigh it.", "The gradient at Ni1 and Ni2 is less sure than the known error says. In our repeats of gradients over 0.3 × 10²¹ V/m² that passed our other checks, our DFT code's and VASP's sizes differed by over a quarter at 17 of 48 sites of Ni and 12 of 44 of Ir, against 4% of all others.", "At Sr, P1 and P2, a coarser mesh of k-points may change the gradient by up to a quarter, or by 0.04 × 10²¹ V/m² where it is small.", "The remaining notes are on the crystal's structure and ground state.", "The crystal lies 63 meV per atom above another structure of this formula, one built by analogy with a form of SrFe₂P₂, in space group I4/mmm.", "Another structure of this formula, one from the Materials Project in space group Immm, lies 55 meV per atom below the crystal."]}, "run_times": {"this_property": ["Our DFT code, r²SCAN single point with electric field gradients (10 atoms, 2,352 k-points): 11 s on 16 vCPUs (AMD EPYC).", "Our DFT code, r²SCAN single point with electric field gradients (10 atoms, 1,210 k-points): 34 s on 4 vCPUs (Intel Xeon).", "Our DFT code, r²SCAN single point (10 atoms, 576 k-points): 33 s on 4 vCPUs (Intel Xeon).", "Together these used 7.4 vCPU-minutes."]}}